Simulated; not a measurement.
{"series": "Capture at the levels of C_O–N_O in β-Ga₂O₃", "what_changes": "the charge", "about": "These values are gathered from the members' own records, and the series may have further members that aren't given here. A pair of members is compared in the methods that have both. The methods disagree on it if two put it in opposite orders, each by more than any stated margin, and it's otherwise too close to tell if one is within that margin. Signs are counted likewise. A percentage is null where the mean size is within the margin. Agreement between methods doesn't show that they're right.", "quantities": [{"quantity": "the level above the valence band, in eV", "methods_and_checks": ["DFT, in supercells of 120 to 224 sites, with the screened hybrid HSE06, r²SCAN with 1/ε∞ of exact exchange (DD-r²SCAN), the middle-range hybrid HISS and plain r²SCAN. Each has its own band edges and its own curves, along the line between the two charges' minima. A small v is a vacancy. HSE06's levels passed their lab check, missing 55 measured ones, mostly in Si, Ge and GaN, by 0.13 eV on average (10% of the gap), while HISS's and r²SCAN's failed it. HSE06's differences within a host missed by 0.14 eV, nearly their own mean size, its only three in oxides were about 0.4 eV too shallow, and no gate oxide or silicon nitride was checked."], "members": [{"member": "(+2/+1)", "note": "It lies on site 1 of O's 3 kinds (3 Ga at a mean 1.91 Å in the crystal) and site 1 of O's 3 kinds (3 Ga at a mean 1.91 Å in the crystal). Its own record has further notes. In C_O–N_O(+2), C has left its site.", "HSE06": 2.43, "DD-r²SCAN": 3.23, "HISS": 3.09, "r²SCAN": 1.61}, {"member": "(0/-1)", "note": "It lies on site 3 of O's 3 kinds (3 Ga at a mean 1.87 Å in the crystal) and site 3 of O's 3 kinds (3 Ga at a mean 1.87 Å in the crystal). 0 is never the stable charge.", "HSE06": 2.54, "DD-r²SCAN": 3.33, "HISS": 3.16, "r²SCAN": 1.75}], "agreement": {"margin": 0.03, "all methods": {"on_each_member's_sign": {"disagree": 0}, "on_each_pair's_order": {"disagree": 0}}, "DD-r²SCAN against HSE06": {"on_each_member's_sign": {"disagree": 0}, "on_each_pair's_order": {"disagree": 0}, "mean_difference": 0.795, "mean_absolute_difference_as_percent_of_the_mean_size": 32.0, "mean_absolute_difference_in_changes_between_members_as_percent_of_their_mean_size": 9.1}, "HISS against HSE06": {"on_each_member's_sign": {"disagree": 0}, "on_each_pair's_order": {"disagree": 0}, "mean_difference": 0.64, "mean_absolute_difference_as_percent_of_the_mean_size": 25.8, "mean_absolute_difference_in_changes_between_members_as_percent_of_their_mean_size": 36.4}, "r²SCAN against HSE06": {"on_each_member's_sign": {"disagree": 0}, "on_each_pair's_order": {"disagree": 0}, "mean_difference": -0.805, "mean_absolute_difference_as_percent_of_the_mean_size": 32.4, "mean_absolute_difference_in_changes_between_members_as_percent_of_their_mean_size": 27.3}}}, {"quantity": "the mean of the two charges' relaxation energies, in eV", "methods_and_checks": ["DFT, in supercells of 120 to 224 sites, with the screened hybrid HSE06, r²SCAN with 1/ε∞ of exact exchange (DD-r²SCAN), the middle-range hybrid HISS and plain r²SCAN. Each has its own band edges and its own curves, along the line between the two charges' minima. A small v is a vacancy. These missed their lab check: 20 in HSE06, mostly in GaN, were too large by 0.17 eV on average (53% of their mean), as an offset and not a factor, though changes within a host were good to 28%."], "members": [{"member": "(+2/+1)", "note": "It lies on site 1 of O's 3 kinds (3 Ga at a mean 1.91 Å in the crystal) and site 1 of O's 3 kinds (3 Ga at a mean 1.91 Å in the crystal). Its own record has further notes. In C_O–N_O(+2), C has left its site.", "HSE06": 1.2, "DD-r²SCAN": 1.29, "HISS": 1.35}, {"member": "(0/-1)", "note": "It lies on site 3 of O's 3 kinds (3 Ga at a mean 1.87 Å in the crystal) and site 3 of O's 3 kinds (3 Ga at a mean 1.87 Å in the crystal). 0 is never the stable charge.", "HSE06": 1.1, "DD-r²SCAN": 1.17, "HISS": 1.19, "r²SCAN": 1.02}]}, {"quantity": "the classical barrier to capturing an electron, in eV, where the level is in the gap and the curves give one under 2.5", "methods_and_checks": ["DFT, in supercells of 120 to 224 sites, with the screened hybrid HSE06, r²SCAN with 1/ε∞ of exact exchange (DD-r²SCAN), the middle-range hybrid HISS and plain r²SCAN. Each has its own band edges and its own curves, along the line between the two charges' minima. A small v is a vacancy. These missed their lab check: half of 16 in HSE06 were 0.12 to 2.3 eV where the measured activation energy is under 0.09, so a high one doesn't show that the real capture is slow."], "members": [{"member": "(+2/+1)", "note": "It lies on site 1 of O's 3 kinds (3 Ga at a mean 1.91 Å in the crystal) and site 1 of O's 3 kinds (3 Ga at a mean 1.91 Å in the crystal). Its own record has further notes. In C_O–N_O(+2), C has left its site. r²SCAN's rests on an extended curve.", "HSE06": 0.06, "r²SCAN": 0.02}, {"member": "(0/-1)", "note": "It lies on site 3 of O's 3 kinds (3 Ga at a mean 1.87 Å in the crystal) and site 3 of O's 3 kinds (3 Ga at a mean 1.87 Å in the crystal). 0 is never the stable charge.", "HSE06": 0.07, "r²SCAN": 0.01}]}, {"quantity": "the classical barrier to capturing a hole, in eV, where the level is in the gap and the curves give one under 2.5", "methods_and_checks": ["DFT, in supercells of 120 to 224 sites, with the screened hybrid HSE06, r²SCAN with 1/ε∞ of exact exchange (DD-r²SCAN), the middle-range hybrid HISS and plain r²SCAN. Each has its own band edges and its own curves, along the line between the two charges' minima. A small v is a vacancy. These missed their lab check: half of 16 in HSE06 were 0.12 to 2.3 eV where the measured activation energy is under 0.09, so a high one doesn't show that the real capture is slow."], "members": [{"member": "(+2/+1)", "note": "It lies on site 1 of O's 3 kinds (3 Ga at a mean 1.91 Å in the crystal) and site 1 of O's 3 kinds (3 Ga at a mean 1.91 Å in the crystal). Its own record has further notes. In C_O–N_O(+2), C has left its site.", "r²SCAN": 0.09}, {"member": "(0/-1)", "note": "It lies on site 3 of O's 3 kinds (3 Ga at a mean 1.87 Å in the crystal) and site 3 of O's 3 kinds (3 Ga at a mean 1.87 Å in the crystal). 0 is never the stable charge. HSE06's, DD-r²SCAN's, HISS's and r²SCAN's rest on an extended curve."}]}]}